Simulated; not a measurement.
{"formula": "CdZnO2", "space_group": "P3m1", "property": "refractive index and optical absorption", "method": {"name": "r²SCAN by independent particles, moved to HSE06's gap, without excitons, local fields, phonons or spin–orbit coupling", "program": "dft", "known_error": "In our tests on 54 crystals with direct gaps over 1.2 eV, it missed the refractive index measured below the gap by 3% on average, while Abbe numbers were about a quarter too high, and absorption near the edge was often only half the measured."}, "notes": ["The onsets share the error of HSE06's gap. In our tests on 31 oxides and halides of Zn, Cd, Ga, In, Ge, Sn or Sb, HSE06's gap was nearly always narrower than the measured one, by 0.55 eV on average.", "The remaining notes are on the crystal's structure and ground state.", "The gap of an oxide of Zn, Cd, In or tetravalent Sn in r²SCAN is often half the real one."], "caution": "Some of these results are doubtful; see the notes after them.", "values": {"refractive_index_at_long_wavelengths": 2.17, "electronic_permittivity": 4.71, "refractive_index_at_589_nm": 2.25, "refractive_index_at_589_nm_by_polarisation": {"across c": 2.18, "along c": 2.4}, "birefringence_at_long_wavelengths": 0.054, "birefringence_at_589_nm": 0.22, "abbe_number": null, "onset_of_direct_absorption_at_1_per_μm_eV": 1.49, "onset_above_band_gap_eV": 0.0, "onset_of_direct_absorption_at_10_per_μm_eV": 2.05, "direct_absorption_at_589_nm_per_μm": 10, "efficiency_of_an_ideal_solar_cell_0.5_μm_thick_by_direct_absorption_percent": 31.7}, "structure": {"cell": {"a": 3.381, "c": 5.623}, "sites": [["Cd", "1a", 0, 0, 0], ["Zn", "1b", "1/3", "2/3", 0.4928], ["O", "1a", 0, 0, 0.391], ["O", "1b", "1/3", "2/3", 0.8371]], "relaxed_in": "r²SCAN", "starting_structure": "a calculated one from the Materials Project"}, "ground_state": {"method": "r²SCAN", "program": "dft", "energy_above_hull_meV_per_atom": 92, "magnetic_order": "none"}, "notes_on_the_results": {"notes": ["Every transition is moved up by 1.06 eV, which makes the least direct gap 1.49 eV, as in HSE06. That is also its band gap.", "The transition across r²SCAN's least direct gap, at Γ, is allowed: its Kane energy 2|p|²/m is 2.53 eV, as a mean over polarisations (3.8 across c and 0.00 along c). That is summed over the 2 transitions within about 0.03 eV of the lowest.", "Some polarisation reaches 1 per μm at 1.49 eV, and at 1.64 eV all of them do, a spread of 0.15 eV. By axis, it is first reached at 1.49 eV across c and 1.64 eV along c.", "Up to 8 eV, the mean ε₂, smoothed, has a peak of 2.2 at 2.1 eV.", "Light of 589 nm lies above the direct gap, so the index there is the real part of a complex one, which we haven't tested and which can change fast with the wavelength. The mean index doesn't rise from 656 nm to 486, where it is 2.37 and 2.10, so it has no Abbe number.", "Sunlight (AM1.5G) offers 29.4 mA/cm² above the band gap of 1.49 eV, of which a film 500 nm thick on a mirror, with no reflection at its front, absorbs 28.9. With only the radiative loss of a perfect absorber with that gap, a film's efficiency would be 31.7%. That is as uncertain as the absorption near the edge.", "The shift exceeds the gap that it corrects, so the strength of the absorption near the edge is uncertain.", "The remaining notes are on the crystal's structure and ground state.", "Another structure of this formula, one from Alexandria in space group Pna2_1, lies 51 meV per atom below the crystal."]}, "run_times": {"this_property": ["HSE06 single point with band energies (4 atoms, 320 k-points, bands at 1 k-point): 12 s on 16 vCPUs (AMD EPYC).", "r²SCAN single point with independent-particle optics, 2 runs (4 atoms, 756 k-points): 10 s (1 k-point for the optics, 6 empty bands) and 3.2 min (13 empty bands) on 4 vCPUs (AMD EPYC).", "Together these used 17 vCPU-minutes."]}}